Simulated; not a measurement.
{"formula": "Na2CrPa2Se6", "space_group": "P-1", "property": "effective masses", "method": {"name": "r²SCAN+rVV10 without spin–orbit coupling or phonons, as the bare bands' conductivity masses, averaged over each edge's carriers at 300 K", "program": "The DFT code and BoltzTraP2 26.3.1"}, "notes": ["A carrier's mass is the harmonic mean over directions.", "The distance to the next band is the least at one k-point, among the states within 0.1 eV of the edge.", "The moments are held in their order, which a real crystal may have lost at 300 K. Another order, even of nearly the same energy, can halve or double a heavy mass.", "Values are capped at 50 mₑ. A heavier mass is only rough, and the interpolation's noise can make it far too light.", "In reality an actinide's 5f bands are much changed by spin–orbit coupling and by correlation, which are left out, so the figures for any edge that is made of them are only a rough guide.", "The remaining notes are on the crystal's structure and ground state.", "Few compounds of Pa have been made, so a missing competing phase is likelier than usual.", "A partly filled 5f shell has several states in r²SCAN, and a calculation can end in one that is up to 0.1 eV per atom above the lowest, with another gap and another ranking of the magnetic orders. An order of the 5f electrons can distort a crystal far more here than it really does: in our tests it strained a cubic one by 3.5%.", "r²SCAN puts the filled 5f levels of protactinium too high and the empty ones too low, so the real gap may be much wider than r²SCAN's.", "With spin–orbit coupling a gap in r²SCAN+rVV10 is usually too narrow, so it needn't be nearer the real one than the gap without.", "r²SCAN+rVV10 can choose the wrong magnetic order, or give one to a crystal that really has none.", "r²SCAN puts the magnetic metals Cr, Fe and Co too low in energy beside many of their compounds, so this crystal's energy above the hull may be too high."], "caution": "Some of these results are doubtful; see the notes after them.", "values": {"electron_mass_mₑ": 7.9, "electron_masses_by_direction_mₑ": {"at 8° from [10−1]": 4.5, "at 11° from [111]": 11, "at 24° from [1−11]": 16}, "electron_density_of_states_mass_mₑ": 7.5, "effective_density_of_conduction_states_at_300_K_per_cm3": 5.1e+20, "distance_to_the_next_conduction_band_of_its_spin_eV": 0.13, "hole_mass_mₑ": "over 50", "hole_masses_by_direction_mₑ": {"at 2° from a": "over 50", "at 17° from the normal to the ac plane": "over 50", "at 2° from the normal to the ab plane": "over 50"}, "hole_density_of_states_mass_mₑ": 20, "effective_density_of_valence_states_at_300_K_per_cm3": 2.3e+21, "distance_to_the_next_valence_band_of_its_spin_eV": 0.08}, "structure": {"cell": {"a": 7.008, "b": 7.04, "c": 7.256, "alpha": 71.66, "beta": 80.39, "gamma": 61.07}, "sites": [["Na", "2i", 0.3317, 0.8371, 0.4959], ["Cr", "1a", 0, 0, 0], ["Pa", "2i", 0.3344, 0.3356, 0.998], ["Se", "2i", 0.0012, 0.7643, 0.7816], ["Se", "2i", 0.3211, 0.0707, 0.7777], ["Se", "2i", 0.338, 0.5771, 0.2424]], "relaxed_in": "r²SCAN+rVV10", "starting_structure": "a calculated one from the Alexandria database"}, "ground_state": {"method": "r²SCAN+rVV10", "program": "dft", "energy_above_hull_meV_per_atom": 70, "magnetic_order": "antiferromagnetic"}, "notes_on_the_results": {"notes": ["Holes: 220 mₑ at 2° from a, 230 at 17° from the normal to the ac plane and 2100 at 2° from the normal to the ab plane, with a harmonic mean of 320. Their density-of-states mass, with all bands and valleys, is 20.3 mₑ. At the edge's own wavevector, the next band of its spin lies 0.11 eV lower. Among the states within 0.1 eV of the edge, that vertical distance falls to about 0.08 eV.", "The gap of these bands, 0.39 eV, is well under HSE06's, 1.97, so their edges may be other states than the real ones, or have other shapes.", "The real crystal may be a metal, without these band edges.", "The magnetic cell is twice as large as the crystal's primitive cell. That folds the bands, so the next band can be the same one, brought from another wavevector.", "The remaining notes are on the crystal's structure and ground state.", "The crystal's relaxation began in space group C2/m with 11 atoms in the primitive cell, and didn't keep that symmetry.", "The ground state's moments on protactinium are the spins alone, without the orbital moments that spin–orbit coupling brings. The real moments on protactinium, and their order, may be quite different, or they may vanish.", "Against the structure on which the magnetic orders were first compared, the lowest one's relaxation strains the crystal by up to 2.6% and shifts atoms by up to 0.13 Å.", "The ground state's band edges weren't searched for again with spin–orbit coupling, so its gap with that may be too wide."], "on_the_method": {"known_error": "We have no test on magnets or on bands as narrow as its electrons' and holes', whose masses depend strongly on the functional, and whose real carriers often hop as small polarons."}}, "run_times": {"this_property": ["r²SCAN+rVV10 single point with band energies, 5 runs (22 atoms, 72 k-points, spin-polarised): from 21 s (bands at 2 k-points) to 99 s (bands at 320 k-points) on 16 vCPUs (AMD EPYC), summing to 5.6 min.", "BoltzTraP2, band interpolation and Boltzmann transport (22 atoms, 14 bands, 301 irreducible k-points): 6 s on 4 vCPUs (AMD EPYC).", "Together these used 90 vCPU-minutes."]}}